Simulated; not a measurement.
{"formula": "AgInSe2", "space_group": "I-42d", "property": "the gap's shift by zero-point motion and by warming, and its slope", "method": {"name": "the gap with temperature, starting from the crystal as relaxed in r²SCAN+rVV10", "program": "VASP 6.6.1; our DFT code; the learned potential PET-OMAD", "settings": {"functional": "r2SCAN"}, "run_in": "r²SCAN", "in_general": "Second-order perturbation theory (Allen, Heine and Cardona, non-adiabatic) shifts the ground state's band edges by PBEsol's or r²SCAN's harmonic phonons, corrected for long polar waves. Thermal expansion comes from a learned potential, which relaxes the crystal itself, and its effect from the ground state's method. Anharmonicity, spin–orbit coupling and excitons are omitted. PBE's zero-point shifts mostly lie within 25% of measured ones (Miglio and others, 2020), and slopes are usually too gentle. A run that names no functional takes r²SCAN where the tool allows that for the crystal, and otherwise PBEsol. In our tests on 15 crystals, r²SCAN's zero-point shifts were 40% over measured ones at the median. PBEsol's shifts are ABINIT's or Quantum ESPRESSO 7.5's, with our own pseudopotentials. r²SCAN's are VASP's, from displaced supercells. Our scripts join the sums and work out α, the expansion, supercells' force constants and, outside ABINIT, the longest waves."}, "values": {"zero-point_shift_of_the_gap_with_r²SCAN's_phonons_in_meV": null, "shift_of_the_gap_at_300_K_from_the_static_crystal's_with_r²SCAN's_phonons_in_meV": null, "change_of_the_gap_with_temperature_near_300_K_with_r²SCAN's_phonons_in_meV/K": null, "change_of_the_gap_with_temperature_near_300_K_at_a_fixed_lattice_with_r²SCAN's_phonons_in_meV/K": null, "zero-point_shift_of_the_gap_at_a_fixed_lattice_with_r²SCAN's_phonons_in_meV": null, "shift_of_the_gap_at_300_K_at_a_fixed_lattice_with_r²SCAN's_phonons_in_meV": null, "band_gap_at_300_K_with_r²SCAN's_phonons_in_eV": null, "Fröhlich_coupling_α_of_the_more_strongly_coupled_carrier_with_r²SCAN's_phonons": null}, "structure": {"cell": {"a": 6.124, "c": 11.774}, "sites": [["Ag", "4a", 0, 0, 0], ["In", "4b", 0, 0, 0.5], ["Se", "8d", 0.2556, 0.25, 0.125]], "relaxed_in": "r²SCAN+rVV10", "starting_structure": "a measured one from the Crystallography Open Database"}, "notes_on_the_results": {"notes": ["The gap with temperature, by the non-adiabatic theory of Allen, Heine and Cardona in VASP, with r²SCAN's electrons and harmonic phonons in the ground state's own cell: no result. The long polar waves need the crystal's Born charges, which couldn't be had. The response to a field didn't converge with the k-points."]}, "run_times": {"this_calculation": ["Our DFT code, r²SCAN single point (8 atoms, 200 k-points): 20 s on 4 vCPUs (Intel Xeon).", "Our DFT code, r²SCAN DFPT permittivity and Born charges with their ground state (8 atoms, 200 k-points, 800-point k-mesh for the field's response in a reduced basis): 5.4 min on 16 vCPUs (Intel Xeon).", "Our DFT code, r²SCAN DFPT permittivity and Born charges with their ground state (8 atoms, 800 k-points, 1,920-point k-mesh for the field's response in a reduced basis): 10 min on 32 vCPUs (Intel Xeon).", "The learned potential PET-OMAD, relaxation, and quasi-harmonic phonons in supercells (8-atom unit cell): 1.9 min on 4 vCPUs (AMD EPYC).", "Together these used 7.0 vCPU-hours."]}}